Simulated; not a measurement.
{"material": "amorphous Zr₈₉La₁₁ oxide", "family": "amorphous high-κ oxides", "design": {"base": "Zr", "second": "La", "second_percent": 11, "third": null, "third_percent": 0, "fourth": null, "fourth_percent": 0, "nitrogen": 0}, "nominal_atomic_percent": {"La": 3.74, "O": 66.04, "Zr": 30.22}, "method": "One cell of this glass, which learned potentials quenched from the melt and DFT then relaxed. One cell's values scatter about the glass's. Springs kept the hot anions from pairing. So fast a quench leaves more disorder than a real glass has, and the composition may really crystallise or unmix. VASP then calculated the cells in r²SCAN+rVV10 at one k-point, without spin. A cell counts as relaxed if no force is over 0.15 eV/Å. A learned potential proposes how the ions follow a strain or a field, and directions in which it slides are pinned. That can leave one cell's modulus a fifth too high. The moduli are Voigt's averages, an upper bound. Neighbours are counted within 1.32 times the cation's usual distance to its three nearest anions, and their means are over the cations. The mean bond length averages each kind of bond's median. The formation energy is from the elements' crystals and molecules, whose runs had their own cutoff and k-meshes, with no correction. The electrons' responses are plain r²SCAN's. The spectrum is of independent electrons on a finer mesh, with the empty bands raised by HSE06's shift. Tauc's line is fitted where α is 30,000 to 200,000 per cm, and no gap is given where it ends well below the cells' lowest transitions. The index is at 633 nm, from ε∞ in a finite field, with that spectrum's dispersion.", "check_against_measurements": {"summary": "Against measurements on dense films and bulk glasses of oxides and oxynitrides, this method's mean error, and its root-mean-square error in a change, were: density 1% low and 5% (45 cases); Young's modulus 18% low and 21% (29 cases); index 1% high and 3% (34 cases); dielectric constant κ 3% low and 37% (76 cases); Tauc gap 13% low and 23% (31 cases, and 1 with no value). Over amorphous materials of all sorts, they were 1% high and 2% for 50 bond lengths, and 1% high and 13% for 53 coordination numbers. No formation energy or thermal conductivity was compared.", "properties": {"density": {"bar": "met", "least_change_taken_as_resolved": "12%"}, "Young's modulus": {"bar": "missed, with an error in a change of 21% (23% among films), against a bar of 11% and 64% for predicting no change", "least_change_taken_as_resolved": "26%"}, "refractive index": {"bar": "missed, with an error in a change of 4.1% among films, against a bar of 3.5% and 19% for predicting no change", "least_change_taken_as_resolved": "7%"}, "dielectric constant κ": {"bar": "missed, with an error in a change of 37% (45% among films), against a bar of 15% and 90% for predicting no change", "least_change_taken_as_resolved": "57%"}, "Tauc gap": {"bar": "missed, with an error in a change of 23%, against a bar of 9% and 39% for predicting no change", "least_change_taken_as_resolved": "26%"}, "mean bond length": {"bar": "missed, with an error in a change of 2.7% among films, against a bar of 2% and 22% for predicting no change", "least_change_taken_as_resolved": "4%"}, "mean coordination number": {"bar": "missed, with an error in a change of 13% (15% among films), against a bar of 10% and 69% for predicting no change", "least_change_taken_as_resolved": "17%"}}}, "known_limit": "In the comparison with measurements, five of nine films with much La or Zr had a calculated κ of 1.6 to 1.8 times the measured one, though two of LaLuO₃ had a third too little. So a rise in κ that comes from adding either may not be real.", "atoms_in_the_cell": {"La": 4, "O": 68, "Zr": 31}, "density_g_per_cm3": 5.44, "youngs_modulus_gpa": 115.313, "mean_coordination": 6.429, "mean_bond_length_angstrom": 2.174, "formation_energy_ev_per_atom": -3.654, "static_dielectric_constant": 22.076, "refractive_index": 2.151, "tauc_gap_ev": 5.151, "bulk_modulus_gpa": 118.892, "shear_modulus_gpa": 43.08, "electronic_dielectric_constant": 4.47, "hse06_gap_between_levels_at_gamma_ev": 4.996, "failures": [], "structure_from_the_learned_potential": {"cubic_cell_side_angstrom": 11.104, "positions_angstrom": {"La": [[8.135, 0.312, 10.697], [5.69, 9.355, 5.482], [7.562, 8.073, 8.823], [4.011, 3.06, 1.86]], "O": [[7.756, 0.947, 8.227], [8.433, 2.071, 5.233], [6.192, 0.938, 6.128], [7.024, 3.998, 7.043], [5.221, 7.378, 8.721], [3.58, 9.315, 10.437], [4.794, 4.041, 5.934], [9.696, 8.566, 2.557], [1.599, 3.769, 4.468], [8.03, 1.672, 1.963], [10.824, 5.56, 2.32], [1.58, 8.054, 1.936], [1.767, 1.383, 6.647], [2.084, 10.534, 1.573], [3.078, 1.638, 11.048], [6.003, 11.037, 9.948], [3.72, 0.109, 8.61], [4.844, 10.343, 1.569], [1.733, 9.862, 4.232], [5.639, 4.529, 0.719], [5.671, 2.238, 3.501], [4.368, 5.345, 3.615], [4.013, 5.158, 9.247], [2.082, 3.871, 7.031], [7.184, 4.496, 4.149], [3.63, 6.884, 0.643], [1.614, 3.608, 9.416], [3.339, 6.116, 6.933], [10.155, 3.205, 7.726], [0.234, 2.96, 0.582], [5.817, 9.739, 7.733], [2.375, 7.681, 8.77], [10.293, 10.4, 4.358], [6.722, 5.42, 9.24], [8.797, 6.241, 7.815], [0.718, 6.235, 7.26], [8.112, 9.427, 6.282], [10.263, 0.95, 10.32], [1.915, 2.009, 2.282], [7.486, 10.101, 1.413], [4.291, 7.997, 3.347], [0.669, 9.587, 10.594], [8.725, 4.555, 1.22], [9.184, 7.38, 0.084], [9.937, 4.661, 9.849], [5.721, 1.613, 0.898], [9.163, 9.721, 9.269], [7.479, 6.337, 2.407], [4.673, 2.506, 8.325], [10.679, 0.305, 1.939], [7.941, 2.882, 10.124], [1.212, 1.071, 9.358], [8.75, 6.702, 4.688], [10.821, 8.053, 5.589], [2.338, 4.761, 1.958], [9.914, 3.167, 3.128], [3.504, 8.874, 6.433], [10.244, 4.618, 5.254], [6.52, 7.698, 11.056], [7.009, 8.39, 3.715], [5.99, 6.718, 5.99], [7.816, 10.961, 4.039], [10.277, 0.273, 7.09], [2.13, 6.648, 4.621], [1.018, 6.293, 10.5], [4.742, 10.851, 3.999], [0.012, 1.572, 4.775], [1.068, 9.634, 7.365]], "Zr": [[0.739, 3.614, 2.541], [10.299, 5.814, 0.329], [7.831, 8.113, 1.468], [0.32, 9.666, 2.641], [6.455, 2.884, 5.248], [2.708, 2.09, 8.358], [10.981, 10.473, 8.947], [0.747, 10.961, 5.78], [4.322, 0.079, 10.936], [6.187, 6.34, 3.999], [2.883, 6.581, 2.614], [8.344, 0.405, 6.441], [5.691, 0.801, 8.104], [9.418, 1.186, 3.477], [1.764, 7.808, 6.384], [3.473, 9.793, 2.957], [8.915, 8.793, 4.503], [5.361, 5.416, 7.518], [6.322, 0.38, 2.595], [3.049, 4.874, 5.341], [10.028, 6.304, 6.271], [3.992, 9.037, 8.414], [1.984, 8.103, 10.867], [1.141, 1.014, 0.599], [5.209, 6.191, 10.654], [8.265, 4.307, 8.554], [9.041, 5.045, 3.314], [0.343, 3.084, 6.034], [7.27, 3.291, 0.814], [2.093, 5.486, 8.672], [10.864, 2.818, 9.661]]}}, "structure_relaxed_by_dft": {"cubic_cell_side_angstrom": 11.093, "positions_angstrom": {"La": [[8.145, 0.354, 10.713], [5.704, 9.318, 5.497], [7.573, 8.067, 8.841], [3.988, 3.036, 1.888]], "O": [[7.765, 1.006, 8.22], [8.437, 2.073, 5.227], [6.197, 0.929, 6.121], [7.03, 4.017, 7.009], [5.222, 7.368, 8.701], [3.62, 9.316, 10.457], [4.775, 4.02, 5.928], [9.683, 8.555, 2.548], [1.6, 3.761, 4.449], [8.011, 1.659, 1.958], [10.806, 5.559, 2.324], [1.606, 8.05, 1.952], [1.813, 1.398, 6.629], [2.072, 10.522, 1.66], [3.055, 1.608, 11.032], [6.041, 11.006, 9.933], [3.732, 0.126, 8.627], [4.831, 10.316, 1.589], [1.754, 9.763, 4.291], [5.597, 4.518, 0.725], [5.654, 2.21, 3.501], [4.325, 5.274, 3.58], [3.989, 5.168, 9.208], [2.042, 3.899, 7.026], [7.147, 4.477, 4.106], [3.608, 6.871, 0.63], [1.624, 3.639, 9.418], [3.314, 6.142, 6.906], [10.138, 3.217, 7.717], [0.227, 2.932, 0.584], [5.823, 9.736, 7.743], [2.395, 7.697, 8.814], [10.312, 10.39, 4.359], [6.69, 5.391, 9.227], [8.786, 6.237, 7.831], [0.712, 6.294, 7.237], [8.127, 9.427, 6.288], [10.271, 0.952, 10.304], [1.9, 1.98, 2.278], [7.463, 10.097, 1.407], [4.345, 7.909, 3.338], [0.746, 9.696, 10.611], [8.709, 4.557, 1.226], [9.149, 7.381, 0.081], [9.914, 4.653, 9.849], [5.701, 1.581, 0.896], [9.174, 9.729, 9.264], [7.446, 6.321, 2.395], [4.693, 2.523, 8.324], [10.649, 0.279, 1.931], [7.91, 2.891, 10.153], [1.204, 1.107, 9.315], [8.705, 6.689, 4.693], [10.785, 8.038, 5.52], [2.303, 4.722, 1.888], [9.879, 3.159, 3.118], [3.516, 8.871, 6.431], [10.245, 4.624, 5.233], [6.496, 7.672, 11.059], [7.014, 8.387, 3.695], [5.964, 6.708, 5.953], [7.828, 10.941, 4.043], [10.302, 0.318, 7.079], [2.12, 6.634, 4.572], [0.99, 6.333, 10.491], [4.73, 10.794, 4.014], [0.036, 1.575, 4.744], [1.05, 9.612, 7.33]], "Zr": [[0.721, 3.58, 2.529], [10.277, 5.818, 0.334], [7.8, 8.116, 1.485], [0.322, 9.633, 2.666], [6.449, 2.891, 5.247], [2.723, 2.123, 8.355], [10.982, 10.484, 8.918], [0.792, 10.971, 5.766], [4.364, 0.099, 10.933], [6.136, 6.345, 3.955], [2.874, 6.516, 2.581], [8.358, 0.421, 6.445], [5.704, 0.806, 8.095], [9.414, 1.175, 3.462], [1.77, 7.82, 6.281], [3.48, 9.714, 2.965], [8.923, 8.782, 4.51], [5.349, 5.419, 7.5], [6.302, 0.36, 2.615], [3.036, 4.862, 5.339], [9.999, 6.301, 6.266], [3.991, 9.038, 8.417], [2.008, 8.125, 10.874], [1.125, 0.953, 0.582], [5.196, 6.17, 10.633], [8.253, 4.281, 8.559], [9.023, 5.044, 3.327], [0.331, 3.085, 6.026], [7.245, 3.298, 0.855], [2.064, 5.537, 8.669], [10.88, 2.827, 9.657]]}}, "run_times": ["melt and quench on the learned potential PET-MAD-S 1.6 (with VASP's single points, to correct its pressure), 6 runs (98 to 103 atoms): 3,419 to 12,650 s each on 4 vCPUs (AMD EPYC, Intel Xeon).", "r²SCAN+rVV10 relaxation in VASP, 6 runs (98 to 103 atoms): 383 to 1,235 s each on 16 vCPUs (AMD EPYC, Intel Xeon).", "r²SCAN response to a field in VASP, 4 runs (100 to 103 atoms): 2,494 to 3,835 s each on 16 vCPUs (AMD EPYC, Intel Xeon).", "r²SCAN+rVV10 force constants in VASP, 4 runs (100 to 103 atoms): 770 to 981 s each on 16 vCPUs (AMD EPYC).", "r²SCAN+rVV10 elastic constants in VASP, 6 runs (98 to 103 atoms): 1,202 to 2,213 s each on 16 vCPUs (AMD EPYC, Intel Xeon).", "HSE06 levels in VASP, 4 runs (100 to 103 atoms): 290 to 616 s each on 16 vCPUs (AMD EPYC).", "r²SCAN optical spectrum in VASP, 4 runs (100 to 103 atoms): 798 to 991 s each on 16 vCPUs (AMD EPYC)."]}